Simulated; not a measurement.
{"formula": "CuZn2AlS4", "space_group": "I-42m", "property": "point defect", "of": {"defect": "Zn on Cu's site"}, "method": {"name": "HSE06 supercell at one k-point, with the atoms held where r²SCAN left them after a search in PBEsol, and corrected for its size", "program": "VASP 6.6.1, with our DFT code for the band gap and the permittivities, and pydefect 0.10.1 for the correction", "known_error": "This sort of defect wasn't checked systematically, but donors' levels deeper than 0.1 eV were 0.3 eV from measured ones on average, and anion vacancies' 0.5 eV."}, "notes": ["Charges from +1 to −1 were calculated, in a supercell of 48 atoms whose images lie 10.0 Å apart. There, at one mean-value k-point, away from Γ, VASP relaxed ten defect structures with PBEsol, and then, with r²SCAN, the best at each charge that the defect held. A relaxation stops, often at its first step in the second functional, once it is predicted to gain under 4 meV more in the first or 8 meV in the second, and that gain is counted. One that runs out of steps may have up to 50 meV left. The size correction (after Kumagai and Oba) uses a static permittivity of 8.3.", "Only the nearest neighbours are listed, so longer bonds may be left out.", "The remaining notes are on the crystal's structure and ground state.", "r²SCAN puts Cu's and Ag's filled d levels too high, so such a compound's gap is typically 0.6 to 1.1 eV too narrow, and can close."], "caution": "Some of these results are doubtful; see the notes after them.", "structure": {"cell": {"a": 5.343, "c": 10.63}, "sites": [["Cu", "2a", 0, 0, 0], ["Zn", "4d", 0, 0.5, 0.25], ["Al", "2b", 0, 0, 0.5], ["S", "8i", 0.2463, 0.2463, 0.3786]], "relaxed_in": "r²SCAN", "starting_structure": "a calculated one, made by putting other elements into a structure from the Materials Project or the Crystallography Open Database and relaxing it with the learned potential PET-OMat"}, "values": {"host_band_gap_eV": 3.08, "stable_charges": [1, 0], "transition_levels": [{"charges": "+1/0", "above_valence_band_eV": 3.04, "below_conduction_band_eV": 0.04, "kind": "shallow donor"}]}, "ground_state": {"method": "r²SCAN", "program": "our DFT code", "energy_above_hull_meV_per_atom": 1, "magnetic_order": "none"}, "notes_on_the_results": {"notes": ["VASP then ran HSE06 on three of the defect's structures and on the perfect cell, with the atoms held. Those are the states that were stable in r²SCAN or might become so, and the hybrid hasn't tested any other charge. The valence-band top is the perfect cell's highest level, moved by r²SCAN's step from its k-point to the true top, and the gap of 3.1 eV is HSE06's by our DFT code.", "As the Fermi level rises through the gap, the defect's charge goes from +1 to 0. (+1/0) is shallow: no deeper state of its electron was found, and a hydrogen-like model with a calculated band mass of 0.23 free-electron masses binds it by roughly 0.045 eV. No negative state was found to be stable in the gap (though −1 misses by only 0.05 eV).", "Counting from the valence-band top, the study from r²SCAN's energies, in the same gap, has (+1/−1) at 3.00 eV.", "At a charge of +1, it has 4 S at 2.35 Å, where Cu had 4 S at 2.31 Å.", "A shallow level's depth isn't the hybrid's own, since the model takes its mass and permittivity from the study in r²SCAN. HSE06 often makes so wide a gap too narrow, by a few tenths of an eV or, in the widest, by over 2 eV, so levels may lie further from one edge or both than is given, and one just inside the true gap may be missed."]}, "run_times": {"this_property": ["Our DFT code, r²SCAN single point (8 atoms, 75 k-points): 4 s on 4 vCPUs (AMD EPYC).", "Our DFT code, HSE06 single point (8 atoms, 75 k-points): 24 s on 16 vCPUs (AMD EPYC).", "Our DFT code, r²SCAN single point with band energies (8 atoms, 147 k-points, bands at 4 k-points): 7 s on 4 vCPUs (AMD EPYC).", "Our DFT code, r²SCAN DFPT Γ-point phonons, permittivity and Born charges with their ground state (8 atoms, 5×5×5 k-mesh, further k-points of its own for the field's response): 45 s on 4 vCPUs (AMD EPYC 9R45).", "pydefect, finite-size charge corrections, 15 runs: 2 to 3 s each on 4 vCPUs (AMD EPYC), summing to 39 s.", "Its runs, timed or not, include those on the perfect crystal, and the semilocal search for the defect's structures."]}}